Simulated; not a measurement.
{"formula": "PrHf3F15", "space_group": "R3m", "property": "refractive index and optical absorption", "method": {"name": "r²SCAN by independent particles, moved to HSE06's gap, without excitons, local fields, phonons or spin–orbit coupling", "program": "our DFT code", "known_error": "We have no test with 4f electrons held in the core, and in our tests on 54 other crystals with direct gaps over 1.2 eV, it missed the refractive index measured below the gap by 3% on average."}, "notes": ["The 4f electrons of Pr are held in the core, so every transition from or to them is missing, and the real crystal can absorb light below these onsets.", "The onsets rest on HSE06's gap, which is too narrow in such halides, and leave out excitons, which lower a real edge and so take back part of that error. In our tests on five, that gap lay from 1.5 eV under the measured edge of absorption to 0.3 above it.", "Coordinates of k are in the reciprocal axes of the conventional cell.", "The remaining notes are on the crystal's structure and ground state.", "Pr is calculated as trivalent, with its 4f electrons held in the core, so their moment and levels are left out. Its PAW file is pslibrary's, regenerated with an added f projector that was set by agreement with VASP.", "Pr's filled 4f level can really lie above the anions' bands, and narrow the gap greatly.", "The gap in r²SCAN is usually too narrow, unless a real 4f level lies inside it.", "With spin–orbit coupling a gap in r²SCAN is usually too narrow, so it needn't be nearer the real one than the gap without.", "The ground state's values with spin–orbit coupling are our DFT code's without it, plus the changes that VASP finds in r²SCAN, since our DFT code can't add it with our PAW files that hold 4f electrons in the core."], "caution": "Some of these results are doubtful; see the notes after them.", "values": {"refractive_index_at_long_wavelengths": 1.52, "electronic_permittivity": 2.31, "refractive_index_at_589_nm": 1.53, "refractive_index_at_589_nm_by_polarisation": {"across c": 1.53, "along c": 1.54}, "birefringence_at_long_wavelengths": 0.014, "birefringence_at_589_nm": 0.014, "abbe_number": 90, "onset_of_direct_absorption_at_1_per_μm_eV": 9.24, "onset_above_band_gap_eV": 0.03, "onset_of_direct_absorption_at_10_per_μm_eV": 9.43, "direct_absorption_at_589_nm_per_μm": 0, "efficiency_of_an_ideal_solar_cell_0.5_μm_thick_by_direct_absorption_percent": 0.0}, "structure": {"cell": {"a": 12.286, "c": 6.159}, "sites": [["Pr", "3a", 0, 0, 0.0144], ["Hf", "9b", 0.1441, 0.8559, 0.5083], ["F", "9b", 0.074, 0.926, 0.3008], ["F", "9b", 0.0799, 0.9201, 0.7486], ["F", "9b", 0.2194, 0.7806, 0.6942], ["F", "18c", 0.0802, 0.3748, 0.2847]], "relaxed_in": "r²SCAN", "starting_structure": "a calculated one from the Open Quantum Materials Database"}, "ground_state": {"method": "r²SCAN", "program": "our DFT code", "energy_above_hull_meV_per_atom": 17, "magnetic_order_without_4f_moments": "none"}, "notes_on_the_results": {"notes": ["Every transition is moved up by 1.62 eV, which makes the least direct gap 9.24 eV, as in HSE06. The band gap in HSE06 is 9.21 eV, and without phonons nothing is absorbed between the two.", "The transition across r²SCAN's least direct gap, at a point near k = (0.7, 0.05, 0.1), is weak: its Kane energy 2|p|²/m is 0.03 eV, as a mean over polarisations (0.04 across c and 0.00 along c). The first transition at that point whose mean Kane energy is 1 eV or more lies 1.10 eV higher.", "Up to 16 eV, the mean ε₂, smoothed by 0.1 eV, has peaks of 3.0 at 10.5 eV and 3.8 at 13.1 eV.", "Spin–orbit coupling, which is left out, narrows the least direct gap by an estimated 0.17 eV, and may move the onsets by as much.", "The remaining notes are on the crystal's structure and ground state.", "The ground state's band edges weren't searched for again with spin–orbit coupling, so its gap with that may be too wide."]}, "run_times": {"this_property": ["Our DFT code, HSE06 single point with band energies (19 atoms, 3×3×3 k-mesh, bands at 7 k-points): 2.2 min on 16 vCPUs (Intel Xeon).", "Our DFT code, r²SCAN single point with independent-particle optics (19 atoms, 80 k-points, 187 bands, k·p interpolation between the k-points): 77 s on 4 vCPUs (Intel Xeon).", "Our DFT code, r²SCAN single point with independent-particle optics (19 atoms, 80 k-points, 1 k-point for the optics, 67 empty bands): 40 s on 4 vCPUs (Intel Xeon).", "Together these used 42 vCPU-minutes."]}}